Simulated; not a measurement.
{"fragment": "RuH(PF2)2", "formula": "RuP2HF4", "face": "Ru(0001)", "about": "Part of a network of reactions for the thermal atomic layer deposition of Ru on itself. The slab was cut from the crystal at rev-vdW-DF2's lattice (a = 2.711, c = 4.276 Å), and is 6.4 Å thick, with its lowest 50% of atoms held. In rev-vdW-DF2's tests of this slab with Cl, CO and an adatom, a finer k-mesh than the energies' moved an energy of adsorption by up to 0.01 eV (0.5%), a wider cell (where the site was the same) by 0.01 eV (0.6%), and more held layers by 0.07 eV (3.3%), where the percentages are of those energies' mean size.", "method": "Plane-wave PAW DFT. rev-vdW-DF2 made the structures and vibrations, from starts that learned potentials proposed, and r²SCAN+rVV10, optB88-vdW and RPBE are single points on those structures. optB88-vdW is close kin to rev-vdW-DF2, so their agreement shows little, and RPBE has no dispersion, so it binds large fragments too weakly. A star marks what is adsorbed. Each fragment is alone in its cell on a clean face, where a film that grows is crowded and rough. Energies are electronic, with no zero-point energy unless they say so. The slab is Ru64, with its lowest 32 atoms held, in a cell of 1.02 nm² by 22.5 Å, with a dipole correction. Its k-mesh is 2×2 shifted for structures and 3×3 shifted for energies, which are extrapolated from a Gaussian smearing of 0.2 eV. Each energy had a search for lower electronic states. rev-vdW-DF2's also tested for a magnet, and the other methods have spin only where it found one. Free molecules and solids were relaxed in rev-vdW-DF2 too, in cells and meshes of their own, and each method has one cutoff for them and the slab. Atoms count as bonded within 1.22 times the sum of their covalent radii plus 0.1 Å, and hollows of different stacking aren't told apart. Wavenumbers are with the slab held still, so by the reduced mass the stretch of a bond to one of its atoms is too low, by up to about half where that atom is much the lighter.", "search": "The learned potential PET-MAD relaxed 112 starts, which were made by docking it at random sites. It then tried 96 changes to the lowest. Another learned potential relaxed 144 more starts. DFT relaxed 5 of the proposed structures.", "known_errors": ["Against 9 binding energies of H, O and small molecules on Ru, Rh and Ir, derived from measurements, the mean absolute error was 0.33 eV (29% of the mean size) in rev-vdW-DF2, 0.49 (43%) in r²SCAN+rVV10, 0.33 (29%) in optB88-vdW and 0.29 (25%) in RPBE. In rev-vdW-DF2, all of them were too strong. RPBE's error is mostly that of NH₃ and two alkanes, which it binds too weakly or not at all. In rev-vdW-DF2, 7 differences between them of over 0.2 eV (0.61 on average) were 25% off, and 100% had the right sign. So rev-vdW-DF2 missed our pass mark (0.2 eV and 25%, with differences under 50% off and 85% right in sign). Trends between faces are barely tested. No measured case had a halogen, a precursor or a large ligand, or was on Mo or a compound.", "In all 26 whole reactions that were checked against tabulated enthalpies (of metal halides, carbonyls and RuO₄), all four methods put the way from the gaseous precursor to the film too far uphill, by a mean 1.6 to 1.9 eV a molecule (47% to 57% of the mean size). Their spread doesn't show this error, and how it's shared among the steps is unknown.", "A random 75 early fragments were searched again, about three times as hard and from another seed. In rev-vdW-DF2 that found a state over 0.1 eV lower (3% of a mean formation energy) in 6 of them, by at most 0.8 eV. The larger ones among them had had about 50 to 65 starts on PET-MAD, where later ones have 112."], "first_starts_that_became_something_else_on_PET-MAD": {"Ru(PF2)2* + H*": 19, "RuH(PF2)(PF)* + F*": 6, "RuH(PF2)(PF)F*": 4, "Ru(PF2)(PF)F* + H*": 1, "others": 4}, "formation_energy_eV": {"reaction": "Ru(solid) + 4 HF(g) + 2 PH3(g) → RuH(PF2)2* + 4.5 H2(g)", "rev-vdW-DF2": -4.87, "r²SCAN+rVV10": -5.5, "optB88-vdW": -4.95, "RPBE": -3.18, "range": "2.32 eV, 50% of their mean size (0.63 eV without RPBE)", "signs": "agree"}, "in_rev-vdW-DF2": {"bonded": "Ru to 3 Ru; P to 3 Ru (×2); H to 1 Ru", "bonds_to_the_slab_Å": {"Ru1–Ru(s)": [2.53, 2.63, 2.71], "P3–Ru(s)": [2.3, 2.91, 2.98], "P6–Ru(s)": [2.28, 2.65, 2.91], "H8–Ru(s)": [1.77]}, "own_bonds_Å": {"Ru1–P3": 2.3, "F2–P3": 1.61, "P3–F4": 1.62, "Ru1–P6": 2.29, "F5–P6": 1.62, "P6–F7": 1.62, "Ru1–H8": 1.93}, "bader_charge_e": -0.43, "bader_charges_e": {"Ru1": 0.1, "F2": -0.8, "P3": 1.43, "F4": -0.8, "F5": -0.8, "P6": 1.45, "F7": -0.79, "H8": -0.24}, "work_function_eV": {"clean": 5.3, "with_it": 5.59}, "d_band_centre_of_the_bonded_atoms_when_clean_eV": -1.46, "largest_move_of_a_slab_atom_Å": 0.08, "wavenumbers_cm-1": "34 42 62 81 126 138 159 163 169 177 179 212 221 321 357 366 375 384 709 722 724 748 790 1332", "poses_and_their_eV_above_it_on_the_structures_mesh": [["Ru to 3 Ru; P to 3 Ru (×2); H to 1 Ru", 0.0], ["Ru to 3 Ru; P to 3 Ru (×2); H to 1 Ru", 0.02], ["Ru to 4 Ru; P to 1 Ru (×2)", 0.16], ["Ru to 3 Ru; P to 3 Ru (×2)", 0.23]], "structure_Å": "Ru1 0.00 0.00 2.10; F2 3.16 0.06 3.05; P3 2.11 0.91 2.17; F4 2.09 2.19 3.16; F5 1.68 -2.67 2.88; P6 0.36 -2.26 2.05; F7 -0.66 -2.73 3.22; H8 -1.82 -0.45 1.66; Ru(s) -1.31 -0.97 0.04; Ru(s) 1.47 -0.95 0.03; Ru(s) 0.12 1.40 0.00; Ru(s) 2.84 1.39 0.05; Ru(s) 0.12 -3.32 0.05"}, "doubts": ["Some of these results are doubtful; see the notes after them."], "notes_on_the_results": {"doubts": ["In DFT 1 of its 5 starts didn't stay whole, and the lowest of those became Ru(PF2)2* + H*, so this minimum may be a high and short-lived one, whose energy is no guide to how strongly the face binds it."]}, "run_times": ["a search for a fragment's poses with the learned potential PET-MAD (72 atoms): 614 s on 16 vCPUs (AMD EPYC).", "relaxations with a learned potential, and not DFT (72 atoms): 28 s on one shared H100.", "rev-vdW-DF2 relaxation of a slab, 6 runs (64 to 72 atoms): 29 to 133 s each on 16 vCPUs (AMD EPYC).", "rev-vdW-DF2 single point on a slab, with a search for lower electronic states, 3 runs (64 to 72 atoms): 16 to 310 s each on 16 vCPUs (AMD EPYC).", "r²SCAN+rVV10 single point on a slab, with a search for lower electronic states, 2 runs (64 to 72 atoms): 128 to 130 s each on 16 vCPUs (AMD EPYC).", "optB88-vdW single point on a slab, with a search for lower electronic states, 2 runs (64 to 72 atoms): 32 to 42 s each on 16 vCPUs (AMD EPYC).", "RPBE single point on a slab, with a search for lower electronic states, 2 runs (64 to 72 atoms): 24 to 71 s each on 16 vCPUs (AMD EPYC, Intel Xeon).", "rev-vdW-DF2 force constants of an adsorbate by finite differences in the DFT code, 2 runs (72 atoms): 323 to 669 s each on 16 vCPUs (AMD EPYC, Intel Xeon)."]}